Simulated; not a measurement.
{"defect": "a dangling bond on Ge, backed by two Ge and one O", "passivant": "H", "place": "0.2 Å into the Ge from interface 2, the lower (001) face of Ge under Al₂O₃", "stack": "Al₂O₃ on Ge(001)", "series": ["one dangling bond's passivants (at H114, a dangling bond on Ge, backed by two Ge and one O) in a stack of Al₂O₃ on Ge(001), by the passivant", "H on the dangling bonds in a stack of Al₂O₃ on Ge(001)"], "model": "The clean cell has 242 atoms and is 11.4 × 11.4 Å in the plane. It repeats 17 Å of Ge and 13 Å of amorphous Al₂O₃, with no vacuum. The cell is a periodic stack of 17 Å of Ge(001), at its own r²SCAN lattice in the plane, and 13 Å of amorphous Al₂O₃, of about 3.1 g/cm³. The channel's two faces have 25 Ge–O and 4 Ge–H bonds, and 2 Ge–Ge between their own atoms. The film has just enough oxygen to close every shell. The learned potentials NEP89 and PET-MAD melted the film and cooled it over about 140 ps, with restraints that kept the faces' chosen bonds, the layers and a small dipole, and kept it from crystallising. It was chosen from several such quenches for a clean gap and a weak field in the channel, in r²SCAN. r²SCAN made and undid 12 defects in it, to let it settle, and relaxed its atoms and its period. A real interface has many local structures, and this is only one model. ", "method": "Plane-wave PAW DFT in our DFT code, with waves that fade out about a cutoff of 510 eV and end at 561, the one k-point (¼, ¼, ¼) and 0.01 eV of Gaussian smearing. The meta-GGA r²SCAN and the screened hybrid HSE06 each relaxed all the atoms, at a fixed lattice. The learned potential PET-MAD, which knows no charge, relaxed 12 starts of the bare defect and 13 with the passivant, and proposed their forms. Rough neutral single points, and then the relaxed states' orbitals, suggested which charges could be stable with the Fermi level between about -1.6 and 2.5 eV on HSE06's scale below. No charge past ±4 was tried, nor past ±2 in a cell that differs from the clean one only by an O atom or an added H. r²SCAN relaxed the likeliest forms, and any that were built by rule, with the charge +1, 0 or −1 when bare and 0 with the passivant. In each charge that the passivated one held, it also relaxed any new form among the lowest two that another learned potential found from those forms and 32 or more distortions. HSE06 relaxed the lowest of them, and further starts. Each charge's lowest state was then solved again with a free spin and a search for lower electronic states. A charge counts only if it stays at the defect, and its periodic images are removed by this study's own solution of Komsa and Pasquarello's model for layered dielectrics. The single points are only of the charges that HSE06 holds. So small a cell can't show a shallow level. A layer's band edges are calculated apart, in the same functional on a k-mesh, and lined up by the potential at its inner atoms. They are the bulk material's, and lack a thin layer's confinement, though a monolayer's are those of the lone sheet. A crystal's have r²SCAN's shift from spin–orbit coupling, which nothing else has, and a glass's lie in the tails of its bands. No energy has vibrations or temperature.", "known_errors": "Against 10 measured activation energies of H₂'s reaction with dangling bonds and of the H's loss, with zero-point terms, HSE06 was 0.35 eV off on average (16% of their size). That missed our marks, but beat predicting no change between like cases. The others' mean misses were: HISS 0.36 eV (17%), r²SCAN 0.39 eV (18%). At the Si and Ge of a channel, its barriers counted from H₂ in the gas were on average 0.33 eV too low (21%), and its energies to free an H atom 0.48 eV too high (18%). Some of the measured barriers count from H₂ dissolved in the oxide, which could move that first error by 0.1 eV (6%) either way. Those are all in Si, SiGe, SiC or SiO₂, and no other material's, passivant's or step's energy was checked. r²SCAN's anharmonic X–H stretches were on average 2.6% from 12 measured ones, some of them on free surfaces. That failed our check, as it did no better between like cases than predicting no change. Against 10 measured levels of dangling bonds at Si and SiC under SiO₂, HSE06 was 0.58 eV off on average (28% of the gap). That failed our check, as it did no better between like cases than predicting no change. On Si its +1/0 levels were on average 0.31 eV too low (28%), and its 0/−1 levels 0.13 eV too high (12%). On SiC those of a C adatom over a second-layer C, which may not be the measured centre, were 2.01 eV too high (62%). Against 46 measured levels of main-group defects in bulk crystals, placed in the middle of such stacks' channels, HSE06 gave a value for 43, and was 0.13 eV off on average (7% of the gap). That missed our marks, but beat predicting no change between like cases. Against 24 measured levels of transition metals placed likewise, HSE06 was 0.18 eV off on average (13% of the gap). That passed our check. Against 9 measured levels in insulators, which are less surely assigned, HSE06 gave a value for 7, and was 0.54 eV off on average (8% of the insulator's calculated gap), mostly too low. That missed our marks, but beat predicting no change between like cases. Against 36 measured valence offsets at insulators, HSE06 was 0.73 eV off on average (36% of their size), mostly too low. That missed our marks, but beat predicting no change between like cases. HSE06's isotropic hyperfine couplings were a median of 22% from 9 measured ones. That missed our marks, but beat predicting no change between like cases. This stack's HSE06 barrier for holes from Ge into amorphous Al₂O₃, as a mean over its interfaces, is 0.90 eV (28%) under one laboratory's measurement. A 4×4 k-mesh moved r²SCAN's formation energies of seven defects by up to 0.03 eV (about 1%) in a stack on Si that is 12 Å wide, and a Si vacancy's by 0.18 eV (about 5%) in one of 11 Å. The search for forms had one round unless the method says two, and it can miss a lower one, above all in a glass. After one round, a harder search put some charge over 0.1 eV lower in r²SCAN in 18 of 70 random defects, by 0.55 eV on average (19% of those formation energies) and up to 1.3. After two, a third round did so in 8 of 50 others, by 0.47 eV on average (23% of those formation energies) and up to 1.0. A state with fewer than two unpaired electrons had our DFT code's light search for lower electronic states, and its standard one lowered none of 180 such states. In 139 defects, VASP's r²SCAN levels on the same structures differed by 0.02 eV on average (0.8% of the first layer's HSE06 gap). In 73 cases drawn at random, a wider search from another seed found a passivated form over 0.1 eV lower in r²SCAN for 21, by up to 3.44 eV (74% of its binding energy). In 69 cases, VASP's r²SCAN binding energy on the same structures differed by 0.03 eV on average (0.5%).", "notes": ["The passivated site is the clean stack's own, which was built round this H.", "In each charge the search preferred forms in which the passivant stays as a cap on that atom. One with other bonds can be lower.", "The lone interstitial: In HSE06's charge +1 it brings the new bonds Ge35–H243 and Ge44–H243. In HSE06's charge −1 it brings the new bond Ge35–H243.", "With the passivant: No other charge was run, as no form had an orbital at the defect that could take one in that range. This cell can't show a shallow level.", "With the passivant: The defect may have further levels in its own layer's wider gap, since a charge whose orbital lies in the bands of Ge can't be kept on it here."], "conventions": "Edges, levels and orbitals count from each functional's own valence edge of Ge, where that layer comes nearest to the bare defect, though a lone interstitial inside that layer counts from the edge at its own place. A built-in field makes that edge vary with depth, which moves any energy that changes the charge. A binding energy is what it takes to remove the passivant, and a reaction energy is negative where passivation gives energy off. An energy at an edge or at mid-gap has the Fermi level there in Ge, and each defect in its lowest held charge. Atoms keep their numbers in the clean stack, added ones follow those, and z runs across the layers. Each near atom is at its periodic image nearest the defect, so a bond may cross the cell's edge. An IAO charge is an atom's charge in our DFT code's intrinsic atomic orbitals.", "band_edges_eV": {"HSE06": {"Ge": {"valence": 0.0, "conduction": 0.67}, "amorphous Al₂O₃": {"valence": -2.26, "conduction": 3.18}}, "HISS": {"Ge": {"valence": 0.0, "conduction": 0.93}, "amorphous Al₂O₃": {"valence": -2.7, "conduction": 3.81}}, "TASK": {"Ge": {"valence": 0.0, "conduction": 0.73}, "amorphous Al₂O₃": {"valence": -1.77, "conduction": 4.34}}, "r²SCAN": {"Ge": {"valence": 0.0, "conduction": 0.26}, "amorphous Al₂O₃": {"valence": -1.65, "conduction": 2.73}}, "G₀W₀ from HSE06, in the bulk crystal, on HSE06's scale, with no like correction to the defect's levels": {"known_error": "G₀W₀'s edges aren't shown to be better than the hybrids'.", "Ge": {"valence": -0.51, "conduction": 0.27}}}, "binding_energy_eV": {"against a free H atom": {"with both in charge 0": {"HSE06": 2.88, "HISS": 3.03, "r²SCAN": 2.91}, "at the valence edge": {"HSE06": 2.53, "HISS": 2.53, "r²SCAN": 2.85}, "at mid-gap": {"HSE06": 2.7, "HISS": 3.0, "r²SCAN": 2.72}, "at the conduction edge": {"HSE06": 2.37, "HISS": 2.54, "r²SCAN": 2.58}}, "against interstitial H, as found at one place 6.8 Å into the Ge": {"at the valence edge, where HSE06 gives that the charge +1": {"HSE06": 1.49, "r²SCAN": 1.87}, "at mid-gap, where HSE06 gives that the charge +1": {"HSE06": 2.0, "r²SCAN": 1.87}, "at the conduction edge, where HSE06 gives that the charge −1": {"HSE06": 1.37, "r²SCAN": 1.69}}}, "reaction_energy_at_mid-gap_eV": {"exchanging atoms with H₂ molecules": {"HSE06": -0.43, "HISS": -0.74, "r²SCAN": -0.38}}, "effect on the gap of Ge": {"bare, it has a deep level in the gap; with the passivant, it is neutral across the gap": ["HSE06", "HISS"], "bare, it has the charge −1 across the gap, as a fixed charge or an ionised acceptor; with the passivant, it is neutral across the gap": ["r²SCAN"]}, "lowest_held_charges_as_the_Fermi_level_rises_through_that_gap": {"bare": {"HSE06": ["+1", "−1"], "HISS": ["+1", "−1"], "TASK": ["+1", "−1"], "r²SCAN": ["−1"]}, "passivated": {"HSE06": ["0"], "HISS": ["0"], "r²SCAN": ["0"]}}, "charge_transition_levels_eV": {"bare": {"+1/0, which are never the lowest together in HSE06": {"HSE06": 0.36, "HISS": 0.5, "TASK": 0.18, "r²SCAN": 0.06}, "+1/−1": {"HSE06": 0.25, "HISS": 0.47, "TASK": 0.17, "r²SCAN": 0.0}, "0/−1, which are never the lowest together in HSE06": {"HSE06": 0.15, "HISS": 0.44, "TASK": 0.16, "r²SCAN": -0.06}}, "passivated": "No deep level was found."}, "agreement_of_the_functionals": {"spread_of_the_binding_energy_at_mid-gap": "0.30 eV, or 11% of HSE06's binding energy", "all_give_the_reaction_with_the_elements_one_sign": true, "all_give_one_effect_on_the_gap": false}, "bare_at_mid-gap_in_HSE06": [{"charge": "−1", "net_spin_moment_mu_B": 0, "atoms": [{"atom": "Ge4", "bonds_angstrom": {"O110": 1.851, "Ge10": 2.644, "Ge15": 2.679}, "bond_angles_degrees": [82.4, 105.5, 106.0], "iao_charge": 0.53, "iao_charge_in_the_clean_stack": 0.64}], "largest_move_of_a_host_atom_angstrom": {"within 5 Å": 0.55, "beyond": 0.05}, "localised_orbitals": [{"eV": -0.26, "spin": "both", "filling": 1.0, "share_on_the_near_atoms": 0.52, "largest_shares": {"Ge4": 0.23, "Ge10": 0.1, "Ge15": 0.08, "O110": 0.04}}], "included_correction_for_periodic_images_eV": 0.02}], "passivated_in_HSE06": [{"charge": "0", "net_spin_moment_mu_B": 0, "atoms": [{"atom": "Ge4", "bonds_angstrom": {"H114": 1.505, "O110": 1.797, "Ge10": 2.473, "Ge15": 2.488}, "bond_angles_degrees": [97.9, 100.2, 112.0, 113.6, 115.0, 118.9], "iao_charge": 0.64, "iao_charge_in_the_clean_stack": 0.64}, {"atom": "H114", "bonds_angstrom": {"Ge4": 1.505}, "iao_charge": -0.01, "iao_charge_in_the_clean_stack": -0.01}], "distances_across_the_defect_angstrom": {"Ge4–H114": 1.5}, "largest_move_of_a_host_atom_angstrom": {"within 5 Å": 0.0, "beyond": 0.0}, "included_correction_for_periodic_images_eV": 0.0, "near_atoms_angstrom": {"Ge4": [0.22, 0.25, 0.68], "H114": [-0.22, -0.25, -0.68], "O110": [1.53, 1.34, 0.13], "O173": [-2.47, -0.84, -0.13], "Ge15": [1.05, -1.52, 2.22], "Ge10": [-1.44, 1.36, 2.13], "O121": [-0.89, -1.16, -2.62], "O181": [-0.52, -2.97, -0.51], "Al218": [-1.88, -2.15, -1.14], "O215": [2.15, -0.81, -2.26], "Al195": [0.66, -0.79, -3.31], "O190": [0.82, 0.96, -3.41], "Al159": [-3.63, 0.28, -0.59], "Ge5": [2.67, 2.46, 0.91], "O111": [-3.18, 1.95, -0.56], "O204": [-2.04, 1.17, -3.11], "Al201": [2.64, 0.9, -2.86], "Al184": [-0.58, 2.05, -3.52], "Al136": [-2.52, -0.62, -3.21]}}], "hydrogen's_vibrations_in_r²SCAN": {"charge": "0", "stretches_with_only_that_bond's_atoms_moving_per_cm": [{"bond": "Ge4–H114", "length_angstrom": 1.505, "with_H": {"harmonic": 2228, "anharmonic_fundamental": 2149}, "with_D": {"harmonic": 1587, "anharmonic_fundamental": 1547}}], "harmonic_modes_of_its_H_with_all_other_atoms_held_per_cm": [496, 802, 2215], "their_zero_point_energy_eV": {"H": 0.218, "D": 0.154}}, "higher_forms_with_the_passivant": {"charge 0": {"r²SCAN": [{"eV_higher": 0.42, "net_spin_moment_mu_B": 0, "new_bonds_angstrom": {"Ge15–O181": 2.01}, "broken_bonds_angstrom": {"Ge15–Ge23": 3.22}}]}}, "run_times": ["r²SCAN relaxation in our DFT code, 47 runs (241 to 243 atoms): 102 to 1,484 s each on 16 vCPUs (AMD EPYC, AMD EPYC 9755, AMD EPYC 9R45, Intel Xeon, Intel Xeon 6975P-C).", "search of the defect's forms with the learned potential PET-MAD, 4 runs (241 to 243 atoms): 185 to 363 s each on 16 vCPUs (AMD EPYC, Intel Xeon).", "r²SCAN single point with a search for lower states in our DFT code, 8 runs (241 to 243 atoms): 150 to 596 s each on 16 vCPUs (AMD EPYC, Intel Xeon).", "r²SCAN rough single points on the proposed forms in our DFT code, 8 runs (241 to 243 atoms): 32 to 465 s each on 16 vCPUs (AMD EPYC, Intel Xeon).", "HSE06 relaxation in our DFT code, 6 runs (242 to 243 atoms): 231 to 2,843 s each on 32 vCPUs (AMD EPYC, AMD EPYC 9755, Intel Xeon).", "HSE06 single point with a search for lower states in our DFT code, 2 runs (241 to 242 atoms): 51 to 54 s each on one H100.", "HSE06 relaxation in our DFT code, 2 runs (241 atoms): 20 to 24 s each on one H100.", "HSE06 relaxation in our DFT code (241 atoms): 26 s on one H200.", "HSE06 single point with a search for lower states in our DFT code, 2 runs (241 atoms): 44 to 53 s each on one H200.", "HISS single point with a search for lower states in our DFT code (241 atoms): 62 s on one H100.", "HISS single point with a search for lower states in our DFT code, 3 runs (241 to 242 atoms): 58 to 83 s each on one H200.", "TASK single point with a search for lower states in our DFT code, 4 runs (241 to 242 atoms): 160 to 442 s each on 16 vCPUs (AMD EPYC).", "relaxations with a learned potential, and not DFT, 7 runs (242 to 243 atoms): 4 to 6 s each on one shared H100.", "HSE06 single point with a search for lower states in our DFT code, 4 runs (242 to 243 atoms): 1,017 to 4,383 s each on 32 vCPUs (AMD EPYC, AMD EPYC 9755, Intel Xeon).", "HISS single point with a search for lower states in our DFT code (242 atoms): 2,390 s on 32 vCPUs (Intel Xeon).", "r²SCAN displacements of hydrogen in our DFT code (242 atoms): 2,569 s on 16 vCPUs (Intel Xeon)."]}